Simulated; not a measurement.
{"formula": "Ba2GaSbO", "space_group": "P2_1/m", "property": "phonon spectrum", "method": {"name": "harmonic phonons by finite displacements in r²SCAN+rVV10", "program": "The DFT code for the forces and phonopy 4.13 for the interpolation, with our own scripts for the force constants and sums", "known_error": "In our tests of r²SCAN on insulators without moments, the highest optical frequency at Γ, without any longitudinal shift, was typically 1.3% from the measured one (91 crystals) and the entropy at 298 K 1.2% (62), with nine in ten within about 6 and 4%, but one soft polar mode was 30% too low."}, "notes": ["The force constants are from frozen waves at 8 distinct wavevectors, on a superlattice that is at least 9 Å across.", "The LO–TO splitting is from Born charges and ε∞ found by perturbation theory with r²SCAN.", "The optical frequencies at Γ are without the shift of the longitudinal modes.", "On a superlattice under 10 Å across the displacements may be off by 5% or more, since it has few of the long waves on which they rest.", "The sums over the modes are given whether or not the crystal survives to each temperature, and leave out anharmonicity and thermal expansion.", "An instability between the calculated wavevectors could be missed, as could a weak one to a uniform strain.", "The Debye temperature is that of a Debye spectrum with the same mean frequency, and can lie far from the usual one, which rests on the sound waves.", "The dispersion's lines are in the reciprocal axes of the conventional cell, and run from Γ up to the wave that doubles the primitive cell. A point with * is interpolated, which is least sure for the lowest branches, and can make a real mode imaginary. At ζ = 0 the longitudinal modes have their shift for that direction. On a superlattice under 10 Å across, a low mode with * can be off by half or more, as one was in our test of HfVGe.", "Wavevectors q are in the reciprocal axes of the conventional cell.", "The values leave out spin–orbit coupling."], "caution": "The crystal's structure or ground state is in some doubt; see the notes after the results.", "values": {"has_imaginary_modes": false, "highest_frequency_cm-1": 517, "optical_frequencies_at_gamma_cm-1": [43, 55, 66, 66, 74, 74, 77, 81, 81, 87, 96, 103, 110, 112, 115, 131, 135, 145, 147, 150, 154, 247, 248, 295, 301, 471, 479], "highest_longitudinal_frequency_at_gamma_cm-1": 517, "frequencies_at_zone_boundary_cm-1": {"q = (0, 0, 1/2)": [21, 33, 39, 45, 55, 57, 60, 67, 74, 74, 86, 87, 89, 95, 96, 109, 116, 120, 131, 135, 146, 151, 153, 159, 247, 247, 306, 310, 472, 484], "q = (1/2, 0, 1/2)": [38, 42, 48, 56, 57, 60, 66, 71, 78, 82, 83, 84, 87, 100, 106, 110, 114, 115, 130, 133, 141, 150, 154, 156, 249, 249, 301, 318, 493, 495], "q = (1/2, 0, 0)": [42, 43, 49, 50, 61, 63, 65, 72, 73, 74, 85, 90, 94, 96, 102, 103, 117, 117, 131, 133, 146, 150, 153, 157, 248, 250, 301, 305, 482, 515], "q = (0, 1/2, 0)": [52, 52, 61, 61, 65, 65, 78, 78, 88, 88, 91, 91, 97, 97, 109, 109, 110, 110, 138, 138, 141, 141, 147, 147, 289, 289, 301, 301, 467, 467], "q = (1/2, 1/2, 1/2)": [53, 53, 62, 62, 70, 70, 80, 80, 84, 84, 90, 90, 97, 97, 107, 107, 118, 118, 138, 138, 141, 141, 149, 149, 284, 284, 291, 291, 463, 463], "q = (1/2, 1/2, 0)": [54, 54, 63, 63, 68, 68, 77, 77, 85, 85, 91, 91, 99, 99, 108, 108, 116, 116, 139, 139, 143, 143, 146, 146, 283, 283, 290, 290, 464, 464], "q = (0, 1/2, 1/2)": [59, 59, 62, 62, 65, 65, 71, 71, 86, 86, 92, 92, 97, 97, 108, 108, 113, 113, 137, 137, 141, 141, 146, 146, 291, 291, 301, 301, 467, 467]}, "dispersion_cm-1": {"(ζ, 0, 0)": {"ζ = 0": [0, 0, 0, 43, 55, 66, 66, 74, 74, 77, 81, 87, 88, 96, 103, 112, 114, 127, 131, 135, 147, 150, 154, 158, 247, 248, 300, 301, 471, 514], "ζ = 1/4*": [23, 27, 43, 50, 57, 65, 67, 67, 72, 75, 86, 86, 94, 96, 103, 108, 113, 124, 131, 134, 147, 150, 154, 155, 247, 249, 300, 304, 476, 515], "ζ = 1/2": [42, 43, 49, 50, 61, 63, 65, 72, 73, 74, 85, 90, 94, 96, 102, 103, 117, 117, 131, 133, 146, 150, 153, 157, 248, 250, 301, 305, 482, 515]}, "(0, ζ, 0)": {"ζ = 0": [0, 0, 0, 43, 55, 66, 66, 74, 74, 77, 81, 81, 87, 103, 106, 111, 112, 115, 135, 139, 145, 147, 150, 154, 247, 271, 295, 301, 471, 479], "ζ = 1/4*": [38, 43, 48, 59, 62, 64, 66, 70, 79, 80, 87, 94, 97, 97, 108, 111, 111, 111, 138, 138, 142, 144, 145, 150, 274, 286, 293, 295, 467, 474], "ζ = 1/2": [52, 52, 61, 61, 65, 65, 78, 78, 88, 88, 91, 91, 97, 97, 109, 109, 110, 110, 138, 138, 141, 141, 147, 147, 289, 289, 301, 301, 467, 467]}, "(0, 0, ζ)": {"ζ = 0": [0, 0, 0, 43, 55, 66, 66, 74, 74, 77, 81, 87, 89, 96, 103, 112, 113, 118, 131, 135, 147, 150, 154, 155, 247, 248, 301, 313, 471, 487], "ζ = 1/4*": [13, 22, 30, 39, 56, 59, 67, 73, 74, 75, 81, 86, 89, 96, 99, 109, 117, 119, 131, 135, 146, 151, 153, 157, 247, 248, 303, 312, 471, 485], "ζ = 1/2": [21, 33, 39, 45, 55, 57, 60, 67, 74, 74, 86, 87, 89, 95, 96, 109, 116, 120, 131, 135, 146, 151, 153, 159, 247, 247, 306, 310, 472, 484]}}, "density_of_states": {"bin_width_cm-1": 40, "percent_of_modes": [2, 27, 31, 20, 0, 0, 4, 9, 0, 0, 0, 5, 2]}, "mean_frequency_cm-1": 146, "mean_frequency_by_element_cm-1": {"Ba": 86, "Ga": 143, "Sb": 95, "O": 321}, "debye_temperature_of_the_mean_frequency_K": 281, "widest_gap_cm-1": 142, "branch_groups": [{"branches": 24, "range_cm-1": [0, 165], "kinetic_energy_percent": {"Ba": 49, "Sb": 25, "Ga": 23}}, {"branches": 4, "range_cm-1": [247, 321], "kinetic_energy_percent": {"O": 94}}, {"branches": 2, "range_cm-1": [463, 517], "kinetic_energy_percent": {"O": 84, "Ga": 16}}], "zero_point_energy_meV_per_atom": 27.2, "vibrational_free_energy_meV_per_atom": {"50 K": 26, "100 K": 20, "200 K": -6, "298 K": -42, "600 K": -197, "1000 K": -461}, "vibrational_entropy_J_per_K_mol_atoms": {"50 K": 6.7, "100 K": 17.0, "200 K": 31.0, "298 K": 40.1, "600 K": 57.0, "1000 K": 69.6}, "isochoric_heat_capacity_J_per_K_mol_atoms": {"50 K": 11.2, "100 K": 17.9, "200 K": 22.1, "298 K": 23.5, "600 K": 24.5, "1000 K": 24.8}, "isochoric_specific_heat_at_298_K_J_per_g_K": 0.244, "mean_on_site_force_constant_N_per_m": {"Ba": 71, "Ga": 115, "Sb": 72, "O": 109}, "rms_displacement_along_one_axis_at_298_K_Å": {"Ba": 0.109, "Ga": 0.109, "Sb": 0.104, "O": 0.114}, "rms_displacement_along_one_axis_at_0_K_Å": {"Ba": 0.041, "Ga": 0.047, "Sb": 0.041, "O": 0.064}, "rms_displacement_by_axis_at_298_K_Å": {"Ba": {"a": 0.117, "b": 0.1, "c": 0.109}, "Ga": {"a": 0.114, "b": 0.109, "c": 0.11}, "Sb": {"a": 0.103, "b": 0.099, "c": 0.111}, "O": {"a": 0.109, "b": 0.108, "c": 0.124}}}, "structure": {"cell": {"a": 6.807, "b": 4.539, "c": 9.98, "beta": 104.46}, "sites": [["Ba", "2e", 0.1864, 0.25, 0.4088], ["Ba", "2e", 0.7045, 0.25, 0.9135], ["Ga", "2e", 0.649, 0.25, 0.3235], ["Sb", "2e", 0.1736, 0.25, 0.7881], ["O", "2e", 0.3729, 0.25, 0.2205]], "relaxed_in": "r²SCAN+rVV10", "starting_structure": "a calculated one from the Alexandria database"}, "ground_state": {"method": "r²SCAN+rVV10", "program": "dft", "energy_above_hull_meV_per_atom": 60, "magnetic_order": "none"}, "notes_on_the_results": {"notes": ["The zone's boundary is listed only where a wave doubles the cell. The softest mode there has 54% of its kinetic energy on Ba, 25% on Sb and 17% on Ga, and moves the atoms mostly along a.", "The remaining notes are on the crystal's structure and ground state.", "In r²SCAN+rVV10, a gap as narrow as this crystal's is often half the real one, or less."]}, "run_times": {"this_property": ["r²SCAN+rVV10 single point, 83 runs: from 13 s (10 atoms, 192 k-points) to 51 s (20 atoms, 96 k-points) on 16 vCPUs (AMD EPYC), summing to 42 min.", "r²SCAN DFPT permittivity and Born charges with their ground state (10 atoms, 120 k-points, further k-points of its own for the field's response): 89 s on 16 vCPUs (AMD EPYC).", "phonopy, phonon spectrum and thermal properties from given force constants (10 atoms): 2 s on 4 vCPUs (Intel Xeon).", "phonopy, phonon density of states from given force constants (10 atoms): 2 s on 4 vCPUs (Intel Xeon).", "phonopy, phonon dispersion from given force constants (10 atoms): 1 s on 4 vCPUs (Intel Xeon).", "Together these used 12 vCPU-hours."]}}